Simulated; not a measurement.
{"material": "amorphous Al₂Ti₂O₇ on SiGe", "family": "amorphous insulators on silicon, germanium and other cubic channels", "design": {"channel": "SiGe", "host": "Al", "guest": "Ti", "share": 0.5, "nitrogen": 0}, "what": "one periodic stack of amorphous Al₂Ti₂O₇ and SiGe(001), with two interfaces", "formula": "Al24Ti24Ge44O100Si44", "method": "A stack is periodic, with two abrupt interfaces on SiGe(001), and has no native oxide, interlayer, hydrogen or fixed charge. The insulator has just enough extra anions to take the electrons of the faces' cut bonds. The channel is an unstrained, ordered cell of eight atoms, and not a random alloy. The insulator was melted and quenched between the faces by the learned potential PET-MAD, with every mass set to 25 u, under restraints that keep the channel whole, its back bonds free of anions, the anions apart and the film unpolarised. Then r²SCAN relaxed it for up to about eight steps at one k-point, with the channel's inner planes held, and lined up the two sides by the potentials at their atoms. The insulator's edges are medians over 6 cells of the glass alone, which PET-MAD quenched and r²SCAN relaxed. They are from PBE0 with 1/ε∞ of exact exchange, in one snapshot of PET-MAD's zero-point and 300 K vibrations. The channel's edges are HSE06's at r²SCAN's lattice, with the valence edge raised as spin–orbit coupling raises r²SCAN's. The code is our DFT code, but for the channel's lattice and spin–orbit shift and the glass's ε∞, which are VASP's.", "check_against_measurements": {"summary": "This method failed its check, against internal photoemission from one group on 12 channels and photoemission from seven groups on silicon. Between channels, a change in the insulator's conduction edge over the channel's valence edge was 0.68 eV off (root mean square), where 0.5 was allowed and predicting no change gives 0.70. A change of insulator was 0.69 eV off for electrons, against 0.64, and 0.87 for holes, against 0.92. Without silica, both were about twice as far off as predicting no change. Against internal photoemission, the conduction edges of insulators other than silica lay 0.5 eV too low on silicon, on average, and 0.5 eV too high on germanium. Barriers for holes were 0.7 eV too high on average, and Al₂O₃'s and HfO₂'s on silicon 0.9 to 2.3 eV too high. Nine of the alloy channels weren't compared, SiGe among them. The channel's gap, which the barrier for electrons subtracts, is unchecked, as are the density, the permittivity and the bonds.", "properties": {}}, "caveats": ["The potential feels no long-range field, and it sets where the ions near the interface end up, and so the interface's dipole. Melting eight pairs again in r²SCAN moved their mean barriers by up to 0.7 eV, and the standard errors leave that out.", "A stack has a gap if r²SCAN gives it over 0.3 eV at its one k-point. The others are averaged in, and the mean is unsound if they are the majority.", "By our own rule, a cell is partly crystallised if its cations' strongest Bragg peak is over half a perfect crystal's. Glassy ones have 0.15 to 0.4 of it, and some lie between.", "The hybrid's gaps of these glasses can miss those of real films by about 2 eV either way. Silica's is 9.9 eV against a measured 8.9 (Afanas'ev and Stesmans, 2000)."], "this_stack": {"electron_barrier_ev": 0.936, "hole_barrier_ev": 3.754, "r2scan_gap_at_one_k_point_ev": 0.749}, "mean_of_all_stacks": {"electron_barrier_ev": 1.035, "hole_barrier_ev": 3.654, "percent_with_a_gap": 80.0}, "partly_crystallised": false, "strongest_bragg_peak_of_the_cations": 0.188, "mean_atom_of_the_channel_faces": {"bonds_to_insulator_anions": 1.938, "bonds_to_insulator_cations": 0.062, "bonds_along_the_face": 0.0, "share_with_under_four_bonds": 0.062}, "largest_force_left_ev_angstrom": 0.072, "quench_ps": 13.8, "structure_from_learned_potential": {"lattice_angstrom": [[11.106, 0.0, 0.0], [0.0, 11.106, 0.0], [0.0, 0.0, 32.262]], "sites_fractional": [["Si", 0.0101, 0.035, 0.4315], ["Ge", 0.2276, 0.2384, 0.4318], ["Si", 0.0071, 0.5191, 0.4296], ["Ge", 0.2232, 0.7467, 0.4301], ["Si", 0.5372, 0.0227, 0.4316], ["Ge", 0.724, 0.2532, 0.4266], ["Si", 0.5256, 0.5272, 0.431], ["Ge", 0.7417, 0.7411, 0.4272], ["Si", 0.1183, 0.3804, 0.3883], ["Ge", 0.3801, 0.1225, 0.3919], ["Si", 0.1093, 0.887, 0.3883], ["Ge", 0.3777, 0.6316, 0.3906], ["Si", 0.6079, 0.3836, 0.3842], ["Ge", 0.8785, 0.1401, 0.3872], ["Si", 0.6259, 0.8834, 0.3861], ["Ge", 0.881, 0.6275, 0.3845], ["Si", 0.0048, 0.2557, 0.3437], ["Ge", 0.2484, 0.0018, 0.3465], ["Si", 0.0042, 0.7539, 0.3437], ["Ge", 0.2498, 0.5037, 0.3462], ["Si", 0.496, 0.2472, 0.3445], ["Ge", 0.7538, 0.0063, 0.3445], ["Si", 0.5029, 0.7529, 0.3453], ["Ge", 0.7468, 0.5008, 0.3439], ["Si", 0.1223, 0.125, 0.3012], ["Ge", 0.3778, 0.375, 0.3012], ["Si", 0.1223, 0.625, 0.3012], ["Ge", 0.3778, 0.875, 0.3012], ["Si", 0.6223, 0.125, 0.3012], ["Ge", 0.8778, 0.375, 0.3012], ["Si", 0.6223, 0.625, 0.3012], ["Ge", 0.8778, 0.875, 0.3012], ["Si", 0.0027, 0.0, 0.2582], ["Ge", 0.2472, 0.25, 0.2582], ["Si", 0.0027, 0.5, 0.2582], ["Ge", 0.2472, 0.75, 0.2582], ["Si", 0.5027, 0.0, 0.2582], ["Ge", 0.7472, 0.25, 0.2582], ["Si", 0.5027, 0.5, 0.2582], ["Ge", 0.7472, 0.75, 0.2582], ["Si", 0.1223, 0.375, 0.2152], ["Ge", 0.3778, 0.125, 0.2152], ["Si", 0.1223, 0.875, 0.2152], ["Ge", 0.3778, 0.625, 0.2152], ["Si", 0.6223, 0.375, 0.2152], ["Ge", 0.8778, 0.125, 0.2152], ["Si", 0.6223, 0.875, 0.2152], ["Ge", 0.8778, 0.625, 0.2152], ["Si", 0.0027, 0.25, 0.1721], ["Ge", 0.2472, 0.0, 0.1721], ["Si", 0.0027, 0.75, 0.1721], ["Ge", 0.2472, 0.5, 0.1721], ["Si", 0.5027, 0.25, 0.1721], ["Ge", 0.7472, 0.0, 0.1721], ["Si", 0.5027, 0.75, 0.1721], ["Ge", 0.7472, 0.5, 0.1721], ["Si", 0.1223, 0.125, 0.1291], ["Ge", 0.3778, 0.375, 0.1291], ["Si", 0.1223, 0.625, 0.1291], ["Ge", 0.3778, 0.875, 0.1291], ["Si", 0.6223, 0.125, 0.1291], ["Ge", 0.8778, 0.375, 0.1291], ["Si", 0.6223, 0.625, 0.1291], ["Ge", 0.8778, 0.875, 0.1291], ["Si", 0.0033, 0.0021, 0.0831], ["Ge", 0.239, 0.2572, 0.0864], ["Si", 0.9939, 0.5107, 0.0887], ["Ge", 0.2523, 0.7471, 0.0825], ["Si", 0.5022, 0.9988, 0.0856], ["Ge", 0.7512, 0.2466, 0.0875], ["Si", 0.4967, 0.5038, 0.0858], ["Ge", 0.7459, 0.7554, 0.0855], ["Si", 0.0986, 0.3806, 0.0469], ["Ge", 0.3853, 0.1442, 0.0462], ["Si", 0.118, 0.8696, 0.0385], ["Ge", 0.3875, 0.6253, 0.0356], ["Si", 0.6221, 0.3741, 0.0485], ["Ge", 0.8797, 0.1339, 0.0404], ["Si", 0.6173, 0.8699, 0.0406], ["Ge", 0.8882, 0.643, 0.043], ["Si", 0.9513, 0.3035, 0.9987], ["Ge", 0.2692, 0.9998, 0.0094], ["Si", 0.0257, 0.7252, 0.9902], ["Ge", 0.2195, 0.5048, 0.0044], ["Si", 0.5374, 0.2352, 0.0019], ["Ge", 0.7355, 0.014, 0.0011], ["Si", 0.5435, 0.7231, 0.9897], ["Ge", 0.7455, 0.511, 0.0109], ["Ti", 0.0085, 0.376, 0.6723], ["O", 0.4957, 0.7947, 0.9503], ["O", 0.5134, 0.7606, 0.8661], ["Ti", 0.6632, 0.8182, 0.8448], ["Ti", 0.8496, 0.6127, 0.8014], ["Al", 0.5107, 0.6179, 0.6715], ["O", 0.7915, 0.1154, 0.872], ["Ti", 0.3804, 0.3957, 0.9316], ["Al", 0.6412, 0.0813, 0.8647], ["O", 0.492, 0.4927, 0.4779], ["O", 0.7285, 0.5632, 0.5244], ["Al", 0.9991, 0.6773, 0.7136], ["O", 0.4848, 0.0901, 0.7495], ["O", 0.1902, 0.8962, 0.6077], ["Ti", 0.1137, 0.0242, 0.6384], ["O", 0.2231, 0.655, 0.6289], ["Ti", 0.7163, 0.3267, 0.6562], ["O", 0.5567, 0.8524, 0.7254], ["Al", 0.4663, 0.6157, 0.882], ["O", 0.3038, 0.8664, 0.7371], ["Ti", 0.4731, 0.1935, 0.6886], ["O", 0.9279, 0.9895, 0.4688], ["Al", 0.6996, 0.4614, 0.5771], ["Ti", 0.8426, 0.7253, 0.5303], ["O", 0.8803, 0.7159, 0.6772], ["Al", 0.745, 0.8855, 0.589], ["Al", 0.0783, 0.768, 0.8052], ["O", 0.0685, 0.0788, 0.8356], ["O", 0.5882, 0.3038, 0.6908], ["O", 0.1948, 0.1482, 0.6665], ["O", 0.7802, 0.8215, 0.8823], ["Ti", 0.3065, 0.6752, 0.7478], ["O", 0.3149, 0.3471, 0.5772], ["O", 0.6986, 0.7127, 0.7946], ["O", 0.1391, 0.9124, 0.6802], ["Al", 0.1867, 0.1976, 0.719], ["O", 0.6281, 0.1314, 0.4416], ["O", 0.515, 0.7261, 0.5204], ["Al", 0.1345, 0.657, 0.5021], ["Ti", 0.219, 0.5469, 0.6713], ["O", 0.2034, 0.422, 0.8911], ["O", 0.9914, 0.2756, 0.8736], ["O", 0.627, 0.1299, 0.9874], ["O", 0.3317, 0.4325, 0.8176], ["O", 0.4464, 0.4956, 0.6445], ["O", 0.8643, 0.0876, 0.7119], ["Al", 0.9457, 0.0002, 0.5226], ["O", 0.2679, 0.3014, 0.48], ["O", 0.0984, 0.9681, 0.5282], ["Ti", 0.2127, 0.5147, 0.8448], ["O", 0.8255, 0.3834, 0.5523], ["O", 0.9722, 0.3076, 0.6223], ["O", 0.9386, 0.4779, 0.471], ["O", 0.6361, 0.6222, 0.4374], ["Ti", 0.4873, 0.3597, 0.8395], ["O", 0.74, 0.3282, 0.4735], ["Ti", 0.2202, 0.9893, 0.5612], ["Al", 0.1511, 0.9917, 0.8765], ["O", 0.7959, 0.9588, 0.9564], ["Al", 0.574, 0.1915, 0.7796], ["O", 0.6249, 0.3368, 0.6047], ["Ti", 0.3266, 0.3681, 0.7627], ["Ti", 0.2269, 0.3796, 0.5281], ["O", 0.2101, 0.6759, 0.795], ["O", 0.6474, 0.9633, 0.8252], ["O", 0.957, 0.7013, 0.8292], ["O", 0.9936, 0.6828, 0.5255], ["O", 0.3137, 0.6482, 0.8654], ["O", 0.4023, 0.874, 0.6497], ["Al", 0.8137, 0.4382, 0.5], ["O", 0.6155, 0.9269, 0.563], ["O", 0.5496, 0.0175, 0.9021], ["O", 0.6466, 0.6185, 0.9825], ["O", 0.7802, 0.7251, 0.5906], ["O", 0.8325, 0.4628, 0.8222], ["O", 0.0442, 0.535, 0.6821], ["Ti", 0.4645, 0.389, 0.6043], ["O", 0.1877, 0.131, 0.5916], ["O", 0.9976, 0.9817, 0.8995], ["O", 0.5425, 0.4965, 0.5635], ["O", 0.0246, 0.2585, 0.9588], ["O", 0.2026, 0.2645, 0.7761], ["O", 0.2132, 0.5363, 0.5219], ["Al", 0.0906, 0.1608, 0.7916], ["O", 0.2812, 0.502, 0.7316], ["O", 0.4089, 0.245, 0.6368], ["O", 0.9169, 0.6026, 0.7522], ["O", 0.9664, 0.7761, 0.9493], ["Al", 0.1499, 0.9157, 0.7344], ["O", 0.3663, 0.9536, 0.5432], ["O", 0.2447, 0.3885, 0.9662], ["O", 0.5453, 0.5013, 0.8546], ["O", 0.5073, 0.9488, 0.4725], ["Ti", 0.2576, 0.7941, 0.6584], ["O", 0.4857, 0.3126, 0.9646], ["O", 0.7173, 0.222, 0.7602], ["O", 0.1886, 0.3878, 0.6508], ["O", 0.8442, 0.3563, 0.6952], ["Al", 0.9538, 0.3667, 0.8284], ["O", 0.5426, 0.0552, 0.6705], ["Al", 0.6002, 0.7044, 0.7502], ["Ti", 0.5048, 0.885, 0.5257], ["Al", 0.2505, 0.2526, 0.6244], ["Al", 0.8243, 0.05, 0.6607], ["O", 0.9083, 0.134, 0.5473], ["Al", 0.882, 0.883, 0.92], ["Ti", 0.7586, 0.6673, 0.6463], ["O", 0.2298, 0.7719, 0.4836], ["O", 0.0479, 0.2758, 0.7136], ["Ti", 0.3281, 0.8141, 0.845], ["O", 0.3359, 0.259, 0.7157], ["O", 0.1638, 0.6968, 0.7041], ["Ti", 0.9482, 0.2749, 0.5676], ["O", 0.1076, 0.6201, 0.446], ["O", 0.3093, 0.9194, 0.8894], ["O", 0.1235, 0.6196, 0.9809], ["O", 0.5771, 0.2045, 0.8344], ["O", 0.161, 0.8657, 0.838], ["Al", 0.4431, 0.9367, 0.7562], ["O", 0.4366, 0.5436, 0.9294], ["O", 0.1832, 0.1428, 0.9022], ["Ti", 0.5559, 0.8945, 0.6669], ["O", 0.0405, 0.819, 0.7546], ["O", 0.3481, 0.9808, 0.9654], ["O", 0.4103, 0.3089, 0.8845], ["O", 0.0772, 0.4653, 0.8219], ["O", 0.4082, 0.8967, 0.8071], ["O", 0.7918, 0.7626, 0.4788], ["O", 0.8552, 0.8917, 0.5481], ["O", 0.9542, 0.2462, 0.7896], ["O", 0.0771, 0.3288, 0.5396], ["O", 0.369, 0.672, 0.6878], ["O", 0.595, 0.7311, 0.6437], ["O", 0.847, 0.4005, 0.9852], ["O", 0.6311, 0.6113, 0.7072], ["O", 0.7532, 0.5072, 0.6284], ["Ti", 0.1205, 0.2834, 0.913], ["Al", 0.5594, 0.5789, 0.5173], ["Ti", 0.8605, 0.2292, 0.7381], ["O", 0.4847, 0.3279, 0.7771], ["Al", 0.4414, 0.93, 0.9244], ["O", 0.7296, 0.9295, 0.6419], ["O", 0.9577, 0.0267, 0.6328], ["O", 0.4536, 0.6681, 0.7678], ["Al", 0.9422, 0.1137, 0.8708], ["O", 0.1363, 0.0676, 0.7487], ["O", 0.1186, 0.1247, 0.4456], ["O", 0.7601, 0.1835, 0.6424]]}, "structure_after_r2scan": {"lattice_angstrom": [[11.106, 0.0, 0.0], [0.0, 11.106, 0.0], [0.0, 0.0, 32.262]], "sites_fractional": [["Si", 0.0127, 0.0269, 0.4297], ["Ge", 0.2281, 0.229, 0.4308], ["Si", 0.0126, 0.5085, 0.4274], ["Ge", 0.227, 0.738, 0.43], ["Si", 0.5396, 0.0106, 0.43], ["Ge", 0.7217, 0.2407, 0.4257], ["Si", 0.526, 0.5195, 0.4305], ["Ge", 0.7404, 0.7312, 0.4249], ["Si", 0.1222, 0.3712, 0.3872], ["Ge", 0.3815, 0.1162, 0.3922], ["Si", 0.1127, 0.8786, 0.3886], ["Ge", 0.3794, 0.6267, 0.3904], ["Si", 0.6092, 0.3752, 0.3846], ["Ge", 0.8787, 0.1342, 0.3869], ["Si", 0.6285, 0.8758, 0.3845], ["Ge", 0.8826, 0.62, 0.3841], ["Si", 0.0023, 0.2521, 0.343], ["Ge", 0.2477, 0.9985, 0.346], ["Si", 0.0028, 0.751, 0.3433], ["Ge", 0.2493, 0.5008, 0.3455], ["Si", 0.4941, 0.2444, 0.3442], ["Ge", 0.7531, 0.0036, 0.3435], ["Si", 0.5013, 0.7498, 0.3444], ["Ge", 0.7444, 0.4964, 0.3435], ["Si", 0.1223, 0.125, 0.3012], ["Ge", 0.3778, 0.375, 0.3012], ["Si", 0.1223, 0.625, 0.3012], ["Ge", 0.3778, 0.875, 0.3012], ["Si", 0.6223, 0.125, 0.3012], ["Ge", 0.8778, 0.375, 0.3012], ["Si", 0.6223, 0.625, 0.3012], ["Ge", 0.8778, 0.875, 0.3012], ["Si", 0.0027, 0.0, 0.2582], ["Ge", 0.2472, 0.25, 0.2582], ["Si", 0.0027, 0.5, 0.2582], ["Ge", 0.2472, 0.75, 0.2582], ["Si", 0.5027, 0.0, 0.2582], ["Ge", 0.7472, 0.25, 0.2582], ["Si", 0.5027, 0.5, 0.2582], ["Ge", 0.7472, 0.75, 0.2582], ["Si", 0.1223, 0.375, 0.2152], ["Ge", 0.3778, 0.125, 0.2152], ["Si", 0.1223, 0.875, 0.2152], ["Ge", 0.3778, 0.625, 0.2152], ["Si", 0.6223, 0.375, 0.2152], ["Ge", 0.8778, 0.125, 0.2152], ["Si", 0.6223, 0.875, 0.2152], ["Ge", 0.8778, 0.625, 0.2152], ["Si", 0.0027, 0.25, 0.1721], ["Ge", 0.2472, 0.0, 0.1721], ["Si", 0.0027, 0.75, 0.1721], ["Ge", 0.2472, 0.5, 0.1721], ["Si", 0.5027, 0.25, 0.1721], ["Ge", 0.7472, 0.0, 0.1721], ["Si", 0.5027, 0.75, 0.1721], ["Ge", 0.7472, 0.5, 0.1721], ["Si", 0.1223, 0.125, 0.1291], ["Ge", 0.3778, 0.375, 0.1291], ["Si", 0.1223, 0.625, 0.1291], ["Ge", 0.3778, 0.875, 0.1291], ["Si", 0.6223, 0.125, 0.1291], ["Ge", 0.8778, 0.375, 0.1291], ["Si", 0.6223, 0.625, 0.1291], ["Ge", 0.8778, 0.875, 0.1291], ["Si", 0.0038, 0.0019, 0.0834], ["Ge", 0.2412, 0.2545, 0.0868], ["Si", 0.9972, 0.5056, 0.0891], ["Ge", 0.2544, 0.7464, 0.083], ["Si", 0.504, 0.9952, 0.0857], ["Ge", 0.7529, 0.2447, 0.0875], ["Si", 0.4988, 0.5009, 0.086], ["Ge", 0.7473, 0.7535, 0.086], ["Si", 0.1035, 0.3774, 0.0466], ["Ge", 0.3862, 0.1397, 0.0466], ["Si", 0.1184, 0.8674, 0.0391], ["Ge", 0.389, 0.6227, 0.0365], ["Si", 0.6227, 0.3698, 0.0482], ["Ge", 0.8811, 0.1312, 0.0396], ["Si", 0.6207, 0.8666, 0.0402], ["Ge", 0.8875, 0.636, 0.0447], ["Si", 0.959, 0.2988, 0.9989], ["Ge", 0.2741, 0.9927, 0.01], ["Si", 0.0244, 0.7196, 0.9942], ["Ge", 0.2229, 0.5059, 0.0061], ["Si", 0.5378, 0.2275, 0.0033], ["Ge", 0.7382, 0.0092, 0.0008], ["Si", 0.5458, 0.7148, 0.9921], ["Ge", 0.7496, 0.5028, 0.0115], ["Ti", 0.0108, 0.3306, 0.6713], ["O", 0.4959, 0.7791, 0.9514], ["O", 0.5113, 0.7285, 0.8643], ["Ti", 0.6659, 0.7843, 0.8461], ["Ti", 0.8447, 0.5719, 0.7986], ["Al", 0.5201, 0.5645, 0.6773], ["O", 0.7951, 0.0754, 0.8661], ["Ti", 0.3793, 0.3782, 0.9307], ["Al", 0.6433, 0.0448, 0.8623], ["O", 0.4924, 0.4805, 0.4773], ["O", 0.7364, 0.5461, 0.5216], ["Al", 0.0025, 0.6397, 0.7122], ["O", 0.487, 0.0486, 0.7482], ["O", 0.2034, 0.856, 0.6043], ["Ti", 0.1308, 0.9801, 0.6365], ["O", 0.2289, 0.6054, 0.628], ["Ti", 0.7427, 0.2625, 0.6501], ["O", 0.5553, 0.8067, 0.7288], ["Al", 0.469, 0.5792, 0.8756], ["O", 0.3061, 0.8204, 0.7387], ["Ti", 0.4863, 0.1493, 0.6848], ["O", 0.9307, 0.9796, 0.467], ["Al", 0.715, 0.4401, 0.5753], ["Ti", 0.8473, 0.7086, 0.5261], ["O", 0.9017, 0.6862, 0.6722], ["Al", 0.7497, 0.8681, 0.5847], ["Al", 0.077, 0.7241, 0.8044], ["O", 0.0771, 0.0385, 0.8334], ["O", 0.6093, 0.2487, 0.6857], ["O", 0.216, 0.1026, 0.6641], ["O", 0.7778, 0.7957, 0.8849], ["Ti", 0.3021, 0.6337, 0.748], ["O", 0.3318, 0.3178, 0.5765], ["O", 0.6954, 0.6732, 0.7979], ["O", 0.155, 0.8671, 0.6782], ["Al", 0.2002, 0.154, 0.7162], ["O", 0.6299, 0.1179, 0.4429], ["O", 0.5262, 0.7063, 0.5238], ["Al", 0.141, 0.6378, 0.5007], ["Ti", 0.2204, 0.4999, 0.6715], ["O", 0.2085, 0.3815, 0.889], ["O", 0.9876, 0.2353, 0.8706], ["O", 0.629, 0.125, 0.9878], ["O", 0.3349, 0.3902, 0.8147], ["O", 0.4654, 0.4499, 0.6443], ["O", 0.8716, 0.0337, 0.7115], ["Al", 0.9532, 0.9816, 0.5201], ["O", 0.268, 0.2876, 0.4805], ["O", 0.104, 0.9428, 0.5255], ["Ti", 0.2151, 0.4733, 0.8412], ["O", 0.8382, 0.3669, 0.5483], ["O", 0.9325, 0.281, 0.6226], ["O", 0.9476, 0.4605, 0.4688], ["O", 0.6363, 0.6141, 0.4388], ["Ti", 0.493, 0.3237, 0.8376], ["O", 0.7412, 0.3146, 0.4727], ["Ti", 0.2284, 0.9545, 0.558], ["Al", 0.1515, 0.9524, 0.876], ["O", 0.7966, 0.9595, 0.9544], ["Al", 0.5766, 0.1486, 0.778], ["O", 0.6518, 0.3073, 0.6026], ["Ti", 0.3371, 0.3252, 0.7597], ["Ti", 0.237, 0.3619, 0.529], ["O", 0.194, 0.6185, 0.791], ["O", 0.6459, 0.9245, 0.823], ["O", 0.9515, 0.6596, 0.827], ["O", 0.9983, 0.6638, 0.523], ["O", 0.3153, 0.6105, 0.8599], ["O", 0.4141, 0.8221, 0.6496], ["Al", 0.8209, 0.4237, 0.4967], ["O", 0.6235, 0.9193, 0.5601], ["O", 0.5486, 0.9867, 0.8993], ["O", 0.6498, 0.6115, 0.9841], ["O", 0.7751, 0.7075, 0.5833], ["O", 0.8339, 0.4195, 0.8181], ["O", 0.0486, 0.4859, 0.6845], ["Ti", 0.4843, 0.3525, 0.6022], ["O", 0.1996, 0.0932, 0.5897], ["O", 0.9975, 0.9465, 0.8973], ["O", 0.5566, 0.4657, 0.5622], ["O", 0.0298, 0.2498, 0.9581], ["O", 0.2123, 0.2206, 0.7724], ["O", 0.2167, 0.5177, 0.5229], ["Al", 0.1007, 0.1179, 0.7887], ["O", 0.2869, 0.4588, 0.7291], ["O", 0.4256, 0.2038, 0.6329], ["O", 0.9111, 0.569, 0.7491], ["O", 0.9559, 0.7625, 0.9538], ["Al", 0.1554, 0.8725, 0.7326], ["O", 0.3774, 0.9343, 0.5409], ["O", 0.2504, 0.399, 0.966], ["O", 0.5511, 0.4696, 0.8478], ["O", 0.513, 0.9279, 0.47], ["Ti", 0.267, 0.744, 0.6564], ["O", 0.4796, 0.2967, 0.965], ["O", 0.7224, 0.1699, 0.7595], ["O", 0.1857, 0.3404, 0.6473], ["O", 0.849, 0.302, 0.6958], ["Al", 0.9544, 0.3237, 0.8246], ["O", 0.5516, 0.0047, 0.6705], ["Al", 0.5867, 0.6594, 0.7571], ["Ti", 0.5157, 0.8663, 0.5231], ["Al", 0.2662, 0.2131, 0.6215], ["Al", 0.8387, 0.9919, 0.6607], ["O", 0.9173, 0.1155, 0.5456], ["Al", 0.8768, 0.8639, 0.9221], ["Ti", 0.778, 0.6539, 0.6385], ["O", 0.2383, 0.7536, 0.4842], ["O", 0.0568, 0.2235, 0.7092], ["Ti", 0.3351, 0.7842, 0.8468], ["O", 0.3481, 0.2206, 0.7119], ["O", 0.167, 0.6528, 0.7017], ["Ti", 0.9517, 0.2558, 0.5663], ["O", 0.1141, 0.6071, 0.445], ["O", 0.3058, 0.8872, 0.8912], ["O", 0.1268, 0.6203, 0.9832], ["O", 0.5783, 0.1661, 0.8324], ["O", 0.1627, 0.8178, 0.8384], ["Al", 0.4426, 0.8973, 0.7574], ["O", 0.4465, 0.5198, 0.9247], ["O", 0.1772, 0.1072, 0.902], ["Ti", 0.5627, 0.8435, 0.6699], ["O", 0.0451, 0.7777, 0.753], ["O", 0.3538, 0.9725, 0.966], ["O", 0.4195, 0.2852, 0.8837], ["O", 0.0808, 0.4169, 0.8197], ["O", 0.4007, 0.8781, 0.8091], ["O", 0.7932, 0.7549, 0.4767], ["O", 0.8649, 0.8745, 0.5465], ["O", 0.9628, 0.2016, 0.7867], ["O", 0.0932, 0.3072, 0.5472], ["O", 0.3731, 0.6255, 0.6877], ["O", 0.6131, 0.6788, 0.6535], ["O", 0.854, 0.3948, 0.9853], ["O", 0.6035, 0.547, 0.7214], ["O", 0.7724, 0.4981, 0.6231], ["Ti", 0.115, 0.2497, 0.9094], ["Al", 0.5677, 0.5584, 0.5168], ["Ti", 0.8643, 0.1767, 0.7371], ["O", 0.4929, 0.2875, 0.7743], ["Al", 0.4404, 0.9103, 0.9258], ["O", 0.7423, 0.8736, 0.6408], ["O", 0.9735, 0.9845, 0.6326], ["O", 0.4382, 0.6413, 0.7762], ["Al", 0.9456, 0.0736, 0.8668], ["O", 0.146, 0.0244, 0.7461], ["O", 0.1188, 0.1174, 0.4458], ["O", 0.7623, 0.1139, 0.6384]]}, "definitions": "The barrier for holes is the channel's valence edge less the insulator's, and that for electrons is the insulator's conduction edge less the channel's. By our own rule, the glass's valence edge passes over one filled level for every 20 anions, which in oxides usually puts it 0.2 to 0.7 eV under the highest, and with nitrogen can put it further. Its conduction edge passes over up to as many empty levels that are spread over fewer than ten atoms.", "run_times": ["r²SCAN and HSE06 on the channel's crystal in our DFT code (8 atoms): 40 s on 16 vCPUs (AMD EPYC).", "melt, quench and vibrations of the glass with PET-MAD, 6 runs (110 atoms): 818 to 1,363 s each on 4 vCPUs (Intel Xeon).", "r²SCAN relaxation of the glass in our DFT code, 6 runs (110 atoms): 114 to 442 s each on 16 vCPUs (AMD EPYC, Intel Xeon).", "levels of the glass in our DFT code, once with HSE06 and twice with dielectric-dependent PBE0, 6 runs (110 atoms): 258 to 387 s each on 16 vCPUs (AMD EPYC, Intel Xeon).", "melt and quench of the insulator on the channel with PET-MAD, 10 runs (236 atoms): 1,101 to 1,605 s each on 16 vCPUs (AMD EPYC).", "r²SCAN relaxation of the stack in our DFT code, 10 runs (236 atoms): 175 to 924 s each on 16 vCPUs (AMD EPYC, Intel Xeon)."]}